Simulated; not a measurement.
{"material": "LaH₂ on InAs(001)", "family": "metallic compounds on III–V and II–VI semiconductors", "design": {"semiconductor": "InAs", "face": "(001)", "contact": "LaH2"}, "name": "LaH₂ on InAs(001)", "semiconductor": "InAs", "semiconductor_face": "(001)", "contact": "LaH2", "contact_structure": "relaxed from COD 1538926", "contact_space_group": "Fm-3m", "spin": "none, so any magnetic order is left out", "terminating_element": null, "segregated_element": null, "method": "Periodic cells of alternating semiconductor and contact, each with two interfaces and its own orientation of the contact, which takes the strain. The learned potential PET-MAD chose each cell's endings and arrangement. Our DFT code then relaxed all but the semiconductor's middle in r²SCAN (PAW, 480 eV). A barrier joins r²SCAN's Fermi level to the bulk's HSE06 band edges through the electrostatic potential in that middle, with spin–orbit coupling in the valence edge. It and the interface energy are means of the cell's two interfaces. The interface energy is against the bulk semiconductor and the strained contact, whose strain energy is the learned potential's, at the chemical potentials given, which are in the middle of any range that is left free, and against the pure element for any added atoms. That with no reservoir has each cell at the potentials that favour it least, of those that the two crystals allow. A relaxation has settled once its forces are under 0.12 eV/Å and the next step promises under 0.03 eV, or once they are under 0.35 eV/Å and two steps have gained under 0.03 eV.", "check_against_measurements": {"summary": "This method failed its comparison with measurements on such contacts. Against 47 published barriers of cleanly laid contacts on III–V crystals, nearly all pure metals and two on an antimony-covered face, it was 0.30 eV off (root mean square), and 0.19 eV too low on average. The difference between two contacts on one crystal was 0.22 eV off, which is worse than the 0.17 eV of predicting none, though the difference between two semiconductors under one metal did beat that. These compounds, the ordered alloys and interface energies are unchecked. So these values are this method's, and aren't known to be a real contact's.", "properties": {}}, "notes": ["arsenic's chemical potential is against its layers as r²SCAN relaxed them, which lie much further apart than in grey arsenic", "every interface is clean and at 0 K; the search lets the outer 3 to 4 Å of each crystal mix, which for a reactive metal can take up most or all of the contact, as that may be only 11 Å thick", "the search is short and can miss the lowest arrangement, and the barriers have no image lowering or band bending", "the k-mesh is shifted to leave out the zone's centre, so states at a band's very edge aren't sampled; a negative barrier means that the Fermi level lies in the band, and its size is rough", "VASP supplied the band edges' small steps from the k-mesh to the true extrema, and the spin–orbit shift"], "caution": "Some of these results are doubtful; see the notes after them.", "electron_barrier_eV": -0.48, "hole_barrier_eV": 0.73, "hse06_band_gap_eV": 0.25, "interface_energy_J_per_m2": -0.87, "interface_energy_with_no_reservoir_J_per_m2": 0.09, "values_are": "means over the cells", "cells_without_a_result": 0, "barrier_standard_error_eV": 0.17, "barrier_standard_error_is": "from the difference between a cell's two interfaces", "chemical_potentials_against_the_elements_eV": {"In": -0.39, "As": -0.39, "La": -1.11, "H": -0.56}, "cells": [{"contact_face": "(100)", "contact_strains_percent": [-3.6, -3.6], "area_angstrom2": 74.6, "formula": "H40As34In28La26", "electron_barrier_eV": -0.48, "hole_barrier_eV": 0.73, "interface_energy_J_per_m2": -0.87, "rough_electron_barriers_at_the_semiconductors_upper_and_lower_faces_from_the_field_in_its_middle_eV": [-0.66, -0.31], "depth_of_the_deepest_atom_whose_bonding_differs_from_the_bulks_angstrom": 4.4, "k_mesh": [4, 4, 1], "largest_force_eV_per_angstrom": 0.088, "relaxation_settled": true, "thickest_mixed_layer_angstrom": 4.5, "contact_atoms": 66, "contact_atoms_over_3.6_angstrom_from_the_semiconductors": 28, "structure_from_the_learned_potential": {"lattice_angstrom": [[8.638, 0.0, 0.0], [0.0, 8.638, 0.0], [-3.156, -0.866, 37.334]], "species": ["La", "La", "La", "La", "La", "H", "H", "H", "H", "H", "H", "H", "H", "H", "H", "La", "La", "La", "La", "La", "As", "As", "As", "As", "As", "La", "In", "In", "In", "In", "As", "As", "As", "As", "In", "In", "In", "In", "As", "As", "As", "As", "In", "In", "In", "In", "As", "As", "As", "As", "In", "In", "In", "In", "As", "As", "As", "As", "In", "In", "In", "In", "As", "As", "As", "As", "In", "In", "In", "In", "As", "As", "As", "As", "In", "In", "In", "In", "La", "As", "As", "As", "As", "La", "La", "La", "H", "La", "H", "H", "H", "H", "H", "H", "As", "H", "H", "H", "La", "La", "La", "La", "La", "H", "H", "H", "H", "H", "H", "H", "H", "H", "H", "La", "La", "La", "La", "La", "H", "H", "H", "H", "H", "H", "H", "H", "H", "H"], "cartesian_positions_angstrom": [[3.241, 7.492, -15.132], [6.692, 0.591, -14.983], [4.958, 4.078, -15.085], [8.419, 5.774, -15.107], [1.525, 2.352, -14.969], [5.83, 2.392, -13.695], [3.255, 3.282, -13.656], [2.418, 0.541, -13.722], [0.645, 4.139, -13.637], [4.919, 8.309, -13.684], [8.429, 1.468, -13.723], [1.56, 6.578, -13.687], [6.661, 4.96, -13.663], [4.058, 5.802, -13.626], [7.54, 7.415, -13.688], [4.114, 1.475, -12.14], [0.689, 8.296, -12.185], [7.533, 3.262, -12.054], [2.375, 4.984, -11.872], [5.761, 6.63, -12.025], [1.486, 2.302, -11.247], [4.95, 4.034, -10.814], [8.363, 5.768, -10.662], [6.777, 0.625, -11.324], [3.207, 7.657, -10.552], [1.82, 1.008, -8.639], [7.508, 7.829, -9.107], [4.819, 8.057, -8.439], [0.734, 4.559, -8.344], [3.71, 4.142, -8.47], [4.308, 6.126, -6.784], [4.298, 1.858, -7.072], [0.066, 6.73, -6.93], [-0.086, 2.32, -6.971], [6.478, 2.16, -5.344], [6.478, 6.478, -5.344], [2.16, 2.16, -5.344], [2.16, 6.478, -5.344], [6.478, 4.319, -3.818], [6.478, 0.0, -3.818], [2.16, 4.319, -3.818], [2.16, 0.0, -3.818], [0.0, 0.0, -2.29], [0.0, 4.319, -2.29], [4.319, 0.0, -2.29], [4.319, 4.319, -2.29], [0.0, 2.16, -0.764], [0.0, 6.478, -0.764], [4.319, 2.16, -0.764], [4.319, 6.478, -0.764], [2.16, 6.478, 0.764], [2.16, 2.16, 0.764], [6.478, 6.478, 0.764], [6.478, 2.16, 0.764], [2.16, 0.0, 2.29], [2.16, 4.319, 2.29], [6.478, 0.0, 2.29], [6.478, 4.319, 2.29], [4.319, 4.319, 3.818], [4.319, 0.0, 3.818], [0.0, 4.319, 3.818], [0.0, 0.0, 3.818], [4.319, 6.478, 5.344], [4.319, 2.16, 5.344], [0.0, 6.478, 5.344], [0.0, 2.16, 5.344], [6.5, 2.079, 6.829], [6.472, 6.447, 6.863], [2.143, 2.203, 6.866], [2.148, 6.562, 6.872], [6.74, 4.25, 8.282], [6.274, 8.594, 8.439], [2.312, 4.391, 8.46], [1.932, 0.081, 8.564], [4.674, 3.685, 9.739], [4.192, 0.943, 9.82], [0.07, 3.97, 10.068], [8.24, 0.12, 10.147], [2.719, 6.44, 10.702], [0.027, 6.689, 11.808], [5.058, 5.048, 11.986], [3.576, 0.056, 12.24], [7.201, 1.523, 12.341], [8.176, 4.116, 13.297], [6.045, 7.488, 13.327], [4.354, 2.577, 13.413], [1.718, 2.862, 13.541], [1.026, 0.449, 13.606], [6.313, 3.308, 14.797], [7.136, 5.705, 14.84], [5.217, 0.735, 14.829], [7.78, 8.258, 14.899], [2.768, 1.419, 14.926], [0.068, 2.393, 15.003], [2.538, 5.818, 15.161], [5.644, 7.292, 15.802], [4.227, 2.875, 15.839], [1.086, 0.248, 16.079], [6.975, 1.463, 16.237], [5.271, 4.952, 16.303], [1.883, 3.15, 16.306], [3.557, 8.366, 16.357], [0.05, 6.703, 16.462], [0.904, 4.867, 17.862], [6.136, 3.185, 17.773], [2.712, 1.46, 17.861], [7.808, 8.441, 17.863], [4.423, 6.651, 17.904], [5.276, 0.612, 17.824], [1.826, 7.546, 17.945], [6.95, 5.776, 17.855], [3.579, 4.052, 17.894], [0.07, 2.333, 17.782], [6.132, 7.527, 19.357], [2.669, 5.775, 19.283], [7.841, 4.04, 19.301], [4.42, 2.32, 19.34], [0.944, 0.623, 19.332], [6.976, 5.77, 20.756], [3.536, 4.053, 20.762], [0.071, 2.334, 20.794], [5.266, 0.6, 20.834], [1.821, 7.523, 20.767], [2.683, 1.459, 20.804], [7.857, 8.415, 20.806], [4.374, 6.661, 20.782], [0.945, 4.906, 20.739], [6.136, 3.162, 20.798]]}, "structure_relaxed_in_r2scan": {"lattice_angstrom": [[8.638, 0.0, 0.0], [0.0, 8.638, 0.0], [-3.144, -0.88, 37.375]], "species": ["La", "La", "La", "La", "La", "H", "H", "H", "H", "H", "H", "H", "H", "H", "H", "La", "La", "La", "La", "La", "As", "As", "As", "As", "As", "La", "In", "In", "In", "In", "As", "As", "As", "As", "In", "In", "In", "In", "As", "As", "As", "As", "In", "In", "In", "In", "As", "As", "As", "As", "In", "In", "In", "In", "As", "As", "As", "As", "In", "In", "In", "In", "As", "As", "As", "As", "In", "In", "In", "In", "As", "As", "As", "As", "In", "In", "In", "In", "La", "As", "As", "As", "As", "La", "La", "La", "H", "La", "H", "H", "H", "H", "H", "H", "As", "H", "H", "H", "La", "La", "La", "La", "La", "H", "H", "H", "H", "H", "H", "H", "H", "H", "H", "La", "La", "La", "La", "La", "H", "H", "H", "H", "H", "H", "H", "H", "H", "H"], "cartesian_positions_angstrom": [[3.214, 7.506, -15.168], [6.667, 0.598, -14.963], [4.933, 4.089, -15.129], [8.404, 5.78, -15.13], [1.504, 2.358, -15.005], [5.81, 2.42, -13.704], [3.217, 3.322, -13.666], [2.366, 0.546, -13.728], [0.652, 4.147, -13.637], [4.886, 8.307, -13.689], [8.432, 1.478, -13.714], [1.55, 6.581, -13.682], [6.653, 4.956, -13.687], [4.024, 5.793, -13.638], [7.539, 7.417, -13.684], [4.066, 1.5, -12.168], [0.674, 8.298, -12.14], [7.524, 3.276, -12.057], [2.368, 4.989, -11.852], [5.748, 6.61, -12.028], [1.456, 2.325, -11.129], [4.956, 4.009, -10.768], [8.354, 5.8, -10.642], [6.719, 0.618, -11.444], [3.246, 7.66, -10.531], [1.85, 0.896, -8.592], [7.622, 7.994, -9.119], [4.95, 8.113, -8.453], [0.748, 4.56, -8.358], [3.683, 4.173, -8.465], [4.308, 6.182, -6.796], [4.321, 1.9, -7.034], [0.048, 6.705, -6.886], [-0.084, 2.308, -6.967], [6.478, 2.16, -5.344], [6.478, 6.478, -5.344], [2.16, 2.16, -5.344], [2.16, 6.478, -5.344], [6.478, 4.319, -3.818], [6.478, 0.0, -3.818], [2.16, 4.319, -3.818], [2.16, 0.0, -3.818], [0.0, 0.0, -2.29], [0.0, 4.319, -2.29], [4.319, 0.0, -2.29], [4.319, 4.319, -2.29], [0.0, 2.16, -0.764], [0.0, 6.478, -0.764], [4.319, 2.16, -0.764], [4.319, 6.478, -0.764], [2.16, 6.478, 0.764], [2.16, 2.16, 0.764], [6.478, 6.478, 0.764], [6.478, 2.16, 0.764], [2.16, 0.0, 2.29], [2.16, 4.319, 2.29], [6.478, 0.0, 2.29], [6.478, 4.319, 2.29], [4.319, 4.319, 3.818], [4.319, 0.0, 3.818], [0.0, 4.319, 3.818], [0.0, 0.0, 3.818], [4.319, 6.478, 5.344], [4.319, 2.16, 5.344], [0.0, 6.478, 5.344], [0.0, 2.16, 5.344], [6.502, 2.085, 6.851], [6.471, 6.432, 6.871], [2.14, 2.202, 6.877], [2.151, 6.562, 6.887], [6.777, 4.253, 8.298], [6.238, 8.582, 8.423], [2.313, 4.38, 8.444], [1.907, 0.092, 8.565], [4.689, 3.706, 9.756], [4.172, 0.974, 9.858], [0.103, 3.982, 10.134], [8.182, 0.06, 10.173], [2.713, 6.446, 10.687], [0.051, 6.704, 11.864], [5.02, 5.068, 11.995], [3.569, 0.036, 12.257], [7.167, 1.497, 12.303], [8.183, 4.089, 13.31], [6.053, 7.48, 13.359], [4.338, 2.59, 13.422], [1.711, 2.822, 13.375], [0.997, 0.48, 13.618], [6.309, 3.319, 14.772], [7.128, 5.694, 14.822], [5.219, 0.73, 14.831], [7.78, 8.271, 14.909], [2.758, 1.42, 14.912], [0.073, 2.39, 14.988], [2.541, 5.784, 15.184], [5.691, 7.288, 15.852], [4.28, 2.799, 15.888], [1.057, 0.335, 16.136], [6.968, 1.499, 16.283], [5.289, 4.929, 16.336], [1.863, 3.114, 16.394], [3.557, 8.361, 16.349], [0.022, 6.677, 16.48], [0.916, 4.868, 17.85], [6.119, 3.178, 17.8], [2.724, 1.434, 17.891], [7.792, 8.424, 17.867], [4.412, 6.654, 17.894], [5.258, 0.604, 17.83], [1.822, 7.526, 17.927], [6.941, 5.78, 17.874], [3.578, 4.037, 17.892], [0.059, 2.305, 17.816], [6.106, 7.526, 19.383], [2.673, 5.766, 19.301], [7.84, 4.027, 19.263], [4.41, 2.322, 19.385], [0.936, 0.6, 19.367], [6.968, 5.755, 20.77], [3.536, 4.053, 20.796], [0.062, 2.337, 20.801], [5.254, 0.596, 20.877], [1.828, 7.508, 20.799], [2.677, 1.439, 20.839], [7.84, 8.403, 20.828], [4.37, 6.654, 20.818], [0.925, 4.904, 20.749], [6.149, 3.162, 20.818]]}}], "notes_on_the_results": {"notes": ["in cell 1 the two interfaces together are rich in the semiconductor's anions, as the search could choose among a face's endings and add atoms; a real contact with fewer to draw on could have another barrier", "at electron barriers under 0.11 eV the Fermi level is inside r²SCAN's own conduction band, whose electrons may hold the barrier up", "in its cell the two crystals have mixed, so the interface isn't abrupt: the barrier there is that of the mixed layer found, and not of the contact's own crystal and face, and the interface energy includes the heat of that reaction, as far as this thin cell and short search let it go", "the search could add or remove atoms at the chemical potentials given, as if from a reservoir, and the interface energy includes what that gained; had the two crystals been their only source, with pure elements left over, the same cells would give 0.09 J/m², or less if those elements reacted in turn"]}, "run_times": ["structure search with the learned potential PET-MAD (128 atoms): 947 s on 16 vCPUs (AMD EPYC).", "r²SCAN relaxation in our DFT code (128 atoms): 195 s on 16 vCPUs (AMD EPYC).", "r²SCAN single point in our DFT code (128 atoms): 578 s on 16 vCPUs (AMD EPYC)."]}